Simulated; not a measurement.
{"series": "H2* → 2 H* on NiSi₂(111)", "what_changes": "the layer that covers the face", "about": "These values are gathered from the members' own records, and the series may have further members that aren't given here. A pair of members is compared in the methods that have both. The methods disagree on it if two put it in opposite orders, each by more than any stated margin, and it's otherwise too close to tell if one is within that margin. Signs are counted likewise. A percentage is null where the mean size is within the margin. Agreement between methods doesn't show that they're right.", "quantities": [{"quantity": "the top above the free molecule, in eV", "methods_and_checks": ["Plane-wave PAW DFT. rev-vdW-DF2 made the structures and vibrations, from starts that learned potentials proposed, and r²SCAN+rVV10, optB88-vdW and RPBE are single points on those structures. optB88-vdW is close kin to rev-vdW-DF2, so their agreement shows little. RPBE has no dispersion, so it binds large fragments too weakly, to the slab and to each other. A star marks what is adsorbed. Energies are electronic, with no zero-point energy unless they say so. PET-MAD ran with D3 dispersion. A covered cell keeps its whole layer, and no barrier to getting through that is counted. Against 15 barriers of small molecules on Ru, Rh, Ir and NiAl, derived from measurements (three are those of functionals that match molecular beams, one of them RPBE), the mean absolute error was 0.41 eV (46% of the mean size) in rev-vdW-DF2, 0.50 (55%) in r²SCAN+rVV10, 0.35 (39%) in optB88-vdW and 0.16 (18%) in RPBE. On average rev-vdW-DF2 put the 7 from the gas 0.56 eV (77%) too low, the 5 splittings on the surface 0.29 eV (31%) too low and the 3 recombinations 0.28 eV (22%) too high. In rev-vdW-DF2, 29 differences between them of over 0.2 eV (0.87 on average) were 58% off, and 86% had the right sign. So rev-vdW-DF2 missed our pass mark (0.2 eV and 25%, with differences under 50% off and 85% right in sign). RPBE met it. Trends between faces are barely tested. No measured case had a halogen, a precursor or a large ligand, or was on Mo or a silicide. That check is of clean faces. Among spectators only two values were checked, water's binding among O on Ru and CO's barrier to burning among O on Rh (with 0.44 of a layer, against the measured 0.5), and the mean absolute error was 0.18 eV (20% of the mean size) in rev-vdW-DF2, 0.33 (37%) in r²SCAN+rVV10, 0.18 (21%) in optB88-vdW and 0.27 (30%) in RPBE. These are too few for a pass."], "members": [{"member": "none", "rev-vdW-DF2": 0.75, "r²SCAN+rVV10": 0.74, "optB88-vdW": 0.76, "RPBE": 0.92}, {"member": "Cl*, 9 in the cell, or 7.8 a nm²", "note": "The reactants are still whole on both sides of this saddle, so it only changes how they're bound. Its own record lists doubts.", "rev-vdW-DF2": 1.08, "r²SCAN+rVV10": 1.05, "optB88-vdW": 1.12, "RPBE": 1.45}, {"member": "H*, 9 in the cell, or 7.8 a nm²", "rev-vdW-DF2": 1.0, "r²SCAN+rVV10": 0.94, "optB88-vdW": 1.11, "RPBE": 1.21}, {"member": "Cl*, 11 in the cell, or 9.5 a nm²", "note": "Its own record lists doubts.", "rev-vdW-DF2": 0.93, "r²SCAN+rVV10": 0.89, "optB88-vdW": 1.03, "RPBE": 1.25}, {"member": "Ni*, 15 in the cell, or 13.0 a nm²", "rev-vdW-DF2": -0.02, "r²SCAN+rVV10": -0.23, "optB88-vdW": 0.08, "RPBE": 0.22}, {"member": "Si*, 15 in the cell, or 13.0 a nm²", "note": "Its own record lists doubts.", "rev-vdW-DF2": 0.51, "r²SCAN+rVV10": 0.54, "optB88-vdW": 0.47, "RPBE": 0.77}, {"member": "Si*, 18 in the cell, or 15.6 a nm²", "rev-vdW-DF2": 0.92, "r²SCAN+rVV10": 0.94, "optB88-vdW": 0.95, "RPBE": 1.15}], "agreement": {"margin": 0.05, "all methods but RPBE": {"on_each_member's_sign": {"agree": 6, "disagree": 1}, "on_each_pair's_order": {"agree": 17, "disagree": 0, "too_close_to_tell": 4}}, "all methods": {"on_each_member's_sign": {"agree": 6, "disagree": 1}, "on_each_pair's_order": {"agree": 17, "disagree": 0, "too_close_to_tell": 4}}, "r²SCAN+rVV10 against rev-vdW-DF2": {"on_each_member's_sign": {"agree": 6, "disagree": 0, "too_close_to_tell": 1}, "on_each_pair's_order": {"agree": 18, "disagree": 0, "too_close_to_tell": 3}, "mean_difference": -0.0429, "mean_absolute_difference_as_percent_of_the_mean_size": 7.7, "mean_absolute_difference_in_changes_between_members_as_percent_of_their_mean_size": 20.4}, "optB88-vdW against rev-vdW-DF2": {"on_each_member's_sign": {"agree": 6, "disagree": 0, "too_close_to_tell": 1}, "on_each_pair's_order": {"agree": 19, "disagree": 0, "too_close_to_tell": 2}, "mean_difference": 0.05, "mean_absolute_difference_as_percent_of_the_mean_size": 8.3, "mean_absolute_difference_in_changes_between_members_as_percent_of_their_mean_size": 15.7}, "RPBE against rev-vdW-DF2": {"on_each_member's_sign": {"agree": 6, "disagree": 0, "too_close_to_tell": 1}, "on_each_pair's_order": {"agree": 19, "disagree": 0, "too_close_to_tell": 2}, "mean_difference": 0.257, "mean_absolute_difference_as_percent_of_the_mean_size": 34.5, "mean_absolute_difference_in_changes_between_members_as_percent_of_their_mean_size": 19.1}}}]}